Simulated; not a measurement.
{"series": "Hyperfine couplings: added H atoms in amorphous In–Ga–Zn oxides with Ga:Zn = 1:1", "what_changes": "In's share of the cations, and the rate of cooling where the members' names differ in it", "about": "These values are gathered from the members' own records, and the series may have further members that aren't given here. A pair of members is compared in the methods that have both. The methods disagree on it if two put it in opposite orders, each by more than any stated margin, and it's otherwise too close to tell if one is within that margin. Signs are counted likewise. A percentage is null where the mean size is within the margin. Agreement between methods doesn't show that they're right.", "quantities": [{"quantity": "the mean over a film of the standard deviation of the whole ESR pattern at charge 0 (with a neutral H atom or a hole on O), in mT", "methods_and_checks": ["Plane-wave PAW DFT in VASP 6.6.1, with the potentials In_d, Ga_d_GW, Zn, O and H, at 450 eV, in a periodic amorphous cell of about 72 metal atoms, made self-consistent at the one k-point (¼, ¼, ¼). Each run begins with a rough one in PBEsol, which in a charged cell gives a BRMIX warning, as it starts from neutral atoms. Every run is a single point at a structure that r²SCAN relaxed in our DFT code, in a cell that a learned potential had quenched. A defect's structure is a minimum from a search about one site. It needn't be the lowest there, nor its charge the stable one. The cell has one defect for about 100 O, and a uniform background cancels any charge. Its O are matched to the perfect film's by the least movement, which also names any vacant site, and a distance from the defect is from the nearest of that site and its H. r²SCAN and LAK are meta-GGAs, and HSE06 is a screened hybrid. A hyperfine coupling, as ESR or ENDOR sees it, is between the cell's one unpaired electron and a nucleus, with the atoms at rest, scalar relativity and no spin–orbit coupling. It has an isotropic (Fermi contact) part and a dipolar one, and its principal values include both. The core's polarisation is included for O, and left out for the metals. The nuclear g-factors are 5.586 for ¹H, −0.758 for ¹⁷O, 1.231 for ¹¹⁵In, 1.344 for ⁶⁹Ga and 0.350 for ⁶⁷Zn, from PySCF's table. An atom's spin is that within its own sphere, so the atoms' spins add up to less than one, and H's small sphere holds only about 37% of a neutral H atom's. The spread is the share of the atoms over which the spin lies, by the participation ratio of their spins' sizes. The pattern's standard deviation is that in field of all the ESR lines together, resolved splittings included, from the couplings of all the cell's In, Ga and H, taken as those isotopes, over all directions, at a g of 2 and in a much greater field. It isn't one line's width, and where one nucleus gives most of it, ESR may see separate lines. In, Ga and Zn count as bonded to O within 2.65, 2.35 and 2.5 Å, and to H within 2.45, 2.2 and 2.25, and H to O within 1.3. Such a form is almost never the stable one, and many sites have none. Of about 2,100, 99% lay over the mean of the two neighbouring charges in HSE06, and a neutral H atom by 1.7 to 3.2 eV. In eight small radicals in r²SCAN, each element's largest principal values were on average within 3% of those of PySCF with all electrons. In another, whose spin lies in a p orbital of O, r²SCAN's isotropic part there was 50% too large, and HSE06's 4%. At a Zn with spin in its d shell, the core's term that is left out can exceed the isotropic coupling. In six defects' cells in r²SCAN, four k-points moved the largest isotropic coupling by at most 3%, though in three the gap closed, so a larger cell, which wasn't tried, might not hold the electron so. LAK's and HSE06's values are at r²SCAN's structure, and would differ at their own. No second code has repeated a film. Against the largest principal values at ten nuclei, of interstitial Zn in ZnSe, H in CaF₂, muonium in MgO and the radicals ZnH, GaO and InO, HSE06's median miss was 5%, with eight within 30%, which passes our bars of 15% and three quarters. r²SCAN's was 5%, and LAK's 6%. But the only Ga and In among them, in GaO and InO, were 46 and 68% too small in HSE06, 30 and 44% in r²SCAN, and 10 and 12% in LAK. We found no measured coupling of a vacancy, or in a film. Sites with no such form, which can be most of them, give no value. Two sites that lead to one form count once, and a quantity is over those that have it in all its methods. The methods share their atoms, so they can agree on a difference that is only the sample's scatter."], "members": [{"member": "In:Ga:Zn = 0:1:1, cooled at 10 K/ps", "note": "Over 8 values, with a standard error of about 0.8. In 2, the form relaxes to another structure in HSE06. In 3, the form relaxes to another structure in HSE06, and ionises.", "r²SCAN": 14.5, "LAK": 14.3, "HSE06": 16.6}, {"member": "In:Ga:Zn = 1:1:1, cooled at 10 K/ps", "note": "Over 17 values, with a standard error of about 1.0. In 9, the form relaxes to another structure in HSE06, and ionises. In 2, the form relaxes to another structure in HSE06.", "r²SCAN": 18.7, "LAK": 18.4, "HSE06": 21.0}, {"member": "In:Ga:Zn = 2:1:1, cooled at 10 K/ps", "note": "Over 5 values, with a standard error of about 8.5. In 2, the form relaxes to another structure in HSE06, and ionises.", "r²SCAN": 28.3, "LAK": 26.7, "HSE06": 33.7}, {"member": "In:Ga:Zn = 4:1:1, cooled at 10 K/ps", "note": "Over 5 values, with a standard error of about 5.4. In 4, the form relaxes to another structure in HSE06, and ionises.", "r²SCAN": 27.8, "LAK": 26.9, "HSE06": 28.2}], "agreement": {"margin": 12.0, "all methods": {"on_each_member's_sign": {"agree": 4, "disagree": 0}, "on_each_pair's_order": {"agree": 1, "disagree": 0, "too_close_to_tell": 5}}, "LAK against r²SCAN": {"on_each_member's_sign": {"agree": 4, "disagree": 0}, "on_each_pair's_order": {"agree": 2, "disagree": 0, "too_close_to_tell": 4}, "mean_difference": -0.75, "mean_absolute_difference_as_percent_of_the_mean_size": 3.4, "mean_absolute_difference_in_changes_between_members_as_percent_of_their_mean_size": null}, "HSE06 against r²SCAN": {"on_each_member's_sign": {"agree": 4, "disagree": 0}, "on_each_pair's_order": {"agree": 1, "disagree": 0, "too_close_to_tell": 5}, "mean_difference": 2.55, "mean_absolute_difference_as_percent_of_the_mean_size": 11.4, "mean_absolute_difference_in_changes_between_members_as_percent_of_their_mean_size": null}}}, {"quantity": "the mean over a film of ¹H's isotropic coupling at an H that isn't a hydroxyl's at charge 0 (with a neutral H atom or a hole on O), in MHz", "methods_and_checks": ["Plane-wave PAW DFT in VASP 6.6.1, with the potentials In_d, Ga_d_GW, Zn, O and H, at 450 eV, in a periodic amorphous cell of about 72 metal atoms, made self-consistent at the one k-point (¼, ¼, ¼). Each run begins with a rough one in PBEsol, which in a charged cell gives a BRMIX warning, as it starts from neutral atoms. Every run is a single point at a structure that r²SCAN relaxed in our DFT code, in a cell that a learned potential had quenched. A defect's structure is a minimum from a search about one site. It needn't be the lowest there, nor its charge the stable one. The cell has one defect for about 100 O, and a uniform background cancels any charge. Its O are matched to the perfect film's by the least movement, which also names any vacant site, and a distance from the defect is from the nearest of that site and its H. r²SCAN and LAK are meta-GGAs, and HSE06 is a screened hybrid. A hyperfine coupling, as ESR or ENDOR sees it, is between the cell's one unpaired electron and a nucleus, with the atoms at rest, scalar relativity and no spin–orbit coupling. It has an isotropic (Fermi contact) part and a dipolar one, and its principal values include both. The core's polarisation is included for O, and left out for the metals. The nuclear g-factors are 5.586 for ¹H, −0.758 for ¹⁷O, 1.231 for ¹¹⁵In, 1.344 for ⁶⁹Ga and 0.350 for ⁶⁷Zn, from PySCF's table. An atom's spin is that within its own sphere, so the atoms' spins add up to less than one, and H's small sphere holds only about 37% of a neutral H atom's. The spread is the share of the atoms over which the spin lies, by the participation ratio of their spins' sizes. The pattern's standard deviation is that in field of all the ESR lines together, resolved splittings included, from the couplings of all the cell's In, Ga and H, taken as those isotopes, over all directions, at a g of 2 and in a much greater field. It isn't one line's width, and where one nucleus gives most of it, ESR may see separate lines. In, Ga and Zn count as bonded to O within 2.65, 2.35 and 2.5 Å, and to H within 2.45, 2.2 and 2.25, and H to O within 1.3. Such a form is almost never the stable one, and many sites have none. Of about 2,100, 99% lay over the mean of the two neighbouring charges in HSE06, and a neutral H atom by 1.7 to 3.2 eV. In eight small radicals in r²SCAN, each element's largest principal values were on average within 3% of those of PySCF with all electrons. In another, whose spin lies in a p orbital of O, r²SCAN's isotropic part there was 50% too large, and HSE06's 4%. At a Zn with spin in its d shell, the core's term that is left out can exceed the isotropic coupling. In six defects' cells in r²SCAN, four k-points moved the largest isotropic coupling by at most 3%, though in three the gap closed, so a larger cell, which wasn't tried, might not hold the electron so. LAK's and HSE06's values are at r²SCAN's structure, and would differ at their own. No second code has repeated a film. Against the largest principal values at ten nuclei, of interstitial Zn in ZnSe, H in CaF₂, muonium in MgO and the radicals ZnH, GaO and InO, HSE06's median miss was 5%, with eight within 30%, which passes our bars of 15% and three quarters. r²SCAN's was 5%, and LAK's 6%. But the only Ga and In among them, in GaO and InO, were 46 and 68% too small in HSE06, 30 and 44% in r²SCAN, and 10 and 12% in LAK. We found no measured coupling of a vacancy, or in a film. Sites with no such form, which can be most of them, give no value. Two sites that lead to one form count once, and a quantity is over those that have it in all its methods. The methods share their atoms, so they can agree on a difference that is only the sample's scatter."], "members": [{"member": "In:Ga:Zn = 0:1:1, cooled at 10 K/ps", "note": "Over 8 values, with a standard error of about 44. In 2, the form relaxes to another structure in HSE06. In 3, the form relaxes to another structure in HSE06, and ionises.", "r²SCAN": 805.0, "LAK": 794.0, "HSE06": 923.0}, {"member": "In:Ga:Zn = 1:1:1, cooled at 10 K/ps", "note": "Over 17 values, with a standard error of about 53. In 9, the form relaxes to another structure in HSE06, and ionises. In 2, the form relaxes to another structure in HSE06.", "r²SCAN": 866.0, "LAK": 856.0, "HSE06": 952.0}, {"member": "In:Ga:Zn = 2:1:1, cooled at 10 K/ps", "note": "Over 5 values, with a standard error of about 91. In 2, the form relaxes to another structure in HSE06, and ionises.", "r²SCAN": 789.0, "LAK": 768.0, "HSE06": 899.0}, {"member": "In:Ga:Zn = 4:1:1, cooled at 10 K/ps", "note": "Over 5 values, with a standard error of about 52. In 4, the form relaxes to another structure in HSE06, and ionises.", "r²SCAN": 972.0, "LAK": 966.0, "HSE06": 1015.0}], "agreement": {"margin": 129.0, "all methods": {"on_each_member's_sign": {"agree": 4, "disagree": 0}, "on_each_pair's_order": {"agree": 0, "disagree": 0, "too_close_to_tell": 6}}, "LAK against r²SCAN": {"on_each_member's_sign": {"agree": 4, "disagree": 0}, "on_each_pair's_order": {"agree": 2, "disagree": 0, "too_close_to_tell": 4}, "mean_difference": -12.0, "mean_absolute_difference_as_percent_of_the_mean_size": 1.4, "mean_absolute_difference_in_changes_between_members_as_percent_of_their_mean_size": null}, "HSE06 against r²SCAN": {"on_each_member's_sign": {"agree": 4, "disagree": 0}, "on_each_pair's_order": {"agree": 0, "disagree": 0, "too_close_to_tell": 6}, "mean_difference": 89.2, "mean_absolute_difference_as_percent_of_the_mean_size": 10.4, "mean_absolute_difference_in_changes_between_members_as_percent_of_their_mean_size": null}}}, {"quantity": "the mean over a film of ⁶⁷Zn's isotropic coupling at the metal with the most spin at charge 0 (with a neutral H atom or a hole on O), in MHz", "methods_and_checks": ["Plane-wave PAW DFT in VASP 6.6.1, with the potentials In_d, Ga_d_GW, Zn, O and H, at 450 eV, in a periodic amorphous cell of about 72 metal atoms, made self-consistent at the one k-point (¼, ¼, ¼). Each run begins with a rough one in PBEsol, which in a charged cell gives a BRMIX warning, as it starts from neutral atoms. Every run is a single point at a structure that r²SCAN relaxed in our DFT code, in a cell that a learned potential had quenched. A defect's structure is a minimum from a search about one site. It needn't be the lowest there, nor its charge the stable one. The cell has one defect for about 100 O, and a uniform background cancels any charge. Its O are matched to the perfect film's by the least movement, which also names any vacant site, and a distance from the defect is from the nearest of that site and its H. r²SCAN and LAK are meta-GGAs, and HSE06 is a screened hybrid. A hyperfine coupling, as ESR or ENDOR sees it, is between the cell's one unpaired electron and a nucleus, with the atoms at rest, scalar relativity and no spin–orbit coupling. It has an isotropic (Fermi contact) part and a dipolar one, and its principal values include both. The core's polarisation is included for O, and left out for the metals. The nuclear g-factors are 5.586 for ¹H, −0.758 for ¹⁷O, 1.231 for ¹¹⁵In, 1.344 for ⁶⁹Ga and 0.350 for ⁶⁷Zn, from PySCF's table. An atom's spin is that within its own sphere, so the atoms' spins add up to less than one, and H's small sphere holds only about 37% of a neutral H atom's. The spread is the share of the atoms over which the spin lies, by the participation ratio of their spins' sizes. The pattern's standard deviation is that in field of all the ESR lines together, resolved splittings included, from the couplings of all the cell's In, Ga and H, taken as those isotopes, over all directions, at a g of 2 and in a much greater field. It isn't one line's width, and where one nucleus gives most of it, ESR may see separate lines. In, Ga and Zn count as bonded to O within 2.65, 2.35 and 2.5 Å, and to H within 2.45, 2.2 and 2.25, and H to O within 1.3. Such a form is almost never the stable one, and many sites have none. Of about 2,100, 99% lay over the mean of the two neighbouring charges in HSE06, and a neutral H atom by 1.7 to 3.2 eV. In eight small radicals in r²SCAN, each element's largest principal values were on average within 3% of those of PySCF with all electrons. In another, whose spin lies in a p orbital of O, r²SCAN's isotropic part there was 50% too large, and HSE06's 4%. At a Zn with spin in its d shell, the core's term that is left out can exceed the isotropic coupling. In six defects' cells in r²SCAN, four k-points moved the largest isotropic coupling by at most 3%, though in three the gap closed, so a larger cell, which wasn't tried, might not hold the electron so. LAK's and HSE06's values are at r²SCAN's structure, and would differ at their own. No second code has repeated a film. Against the largest principal values at ten nuclei, of interstitial Zn in ZnSe, H in CaF₂, muonium in MgO and the radicals ZnH, GaO and InO, HSE06's median miss was 5%, with eight within 30%, which passes our bars of 15% and three quarters. r²SCAN's was 5%, and LAK's 6%. But the only Ga and In among them, in GaO and InO, were 46 and 68% too small in HSE06, 30 and 44% in r²SCAN, and 10 and 12% in LAK. We found no measured coupling of a vacancy, or in a film. Sites with no such form, which can be most of them, give no value. Two sites that lead to one form count once, and a quantity is over those that have it in all its methods. The methods share their atoms, so they can agree on a difference that is only the sample's scatter."], "members": [{"member": "In:Ga:Zn = 0:1:1, cooled at 10 K/ps", "note": "Over 8 values, with a standard error of about 10. In 2, the form relaxes to another structure in HSE06. In 3, the form relaxes to another structure in HSE06, and ionises.", "r²SCAN": -24.0, "LAK": -26.0, "HSE06": -22.0}, {"member": "In:Ga:Zn = 1:1:1, cooled at 10 K/ps", "note": "Over 17 values, with a standard error of about 6. In 9, the form relaxes to another structure in HSE06, and ionises. In 2, the form relaxes to another structure in HSE06.", "r²SCAN": -38.0, "LAK": -40.0, "HSE06": -37.0}, {"member": "In:Ga:Zn = 4:1:1, cooled at 10 K/ps", "note": "Over 4 values, with a standard error of about 22. In 3, the form relaxes to another structure in HSE06, and ionises.", "r²SCAN": -40.0, "LAK": -40.0, "HSE06": -36.0}], "agreement": {"margin": 32.0, "all methods": {"on_each_member's_sign": {"agree": 2, "disagree": 0, "too_close_to_tell": 1}, "on_each_pair's_order": {"agree": 0, "disagree": 0, "too_close_to_tell": 3}}, "LAK against r²SCAN": {"on_each_member's_sign": {"agree": 2, "disagree": 0, "too_close_to_tell": 1}, "on_each_pair's_order": {"agree": 0, "disagree": 0, "too_close_to_tell": 3}, "mean_difference": -1.33, "mean_absolute_difference_as_percent_of_the_mean_size": 3.9, "mean_absolute_difference_in_changes_between_members_as_percent_of_their_mean_size": null}, "HSE06 against r²SCAN": {"on_each_member's_sign": {"agree": 2, "disagree": 0, "too_close_to_tell": 1}, "on_each_pair's_order": {"agree": 0, "disagree": 0, "too_close_to_tell": 3}, "mean_difference": 2.33, "mean_absolute_difference_as_percent_of_the_mean_size": 6.9, "mean_absolute_difference_in_changes_between_members_as_percent_of_their_mean_size": null}}}]}